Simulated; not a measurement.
{"formula": "Cr2Co3Zn", "space_group": "P4/mmm", "property": "orbital make-up of the electronic states", "method": {"name": "r²SCAN, with Löwdin's projections of the states", "program": "our DFT code", "known_error": "In our tests on 61 crystals, our DFT code and VASP agreed within 0.05 eV on a centre and 1 point on a share nine times in ten, but another choice of orbitals often changes a share by 10 to 60% of itself, and typically moves a centre by 0.1 eV, or by 0.3 for an early metal's d and 0.7 for a metal's p."}, "notes": ["Our DFT code projects the states on free atoms' orbitals, made orthogonal by Löwdin's method, and our own script averages over energy, so counts and shares are approximate.", "A shell's centre is the mean energy of the middle 80% of its filled states, over all its element's atoms, and its marks are the means around their 10% and 90% points. Its count includes its share of the bonds, so a formally empty shell has one too.", "In our tests against measurement (in arXiv:1505.05245 and arXiv:2007.11150), r²SCAN put the d states of Zn and Cd 1.6 to 3.2 eV too high.", "Energies are from the Fermi level, and states are counted down to −12 eV, or −17 for Cr 3d and Zn 3d. A shell may have gaps between its marks, so its centre is a mean and needn't be a level. Weight in a distant band can pull a mark far out, and the centre too.", "Densities of states are of both spins, and are converged to about 5%, except beside narrow peaks and in dips. Those at the Fermi level are averaged over about 0.1 eV, so beside a steep edge they take in its tail.", "The rest of the states lies in shells that aren't named, such as most elements' outer s, or in no orbital, as between the atoms. Most metals' empty p shells aren't projected on, so their neighbours' counts and shares take in part of that weight.", "The remaining notes are on the crystal's structure and ground state.", "r²SCAN puts the magnetic metals Cr, Fe and Co too low in energy beside many of their compounds, so one that has been made can seem unstable, most of all where that element is among its competing phases.", "r²SCAN can give a metal moments that are too large, or that the real one lacks, and can choose the wrong order."], "structure": {"cell": {"a": 2.822, "c": 8.589}, "sites": [["Cr", "2g", 0, 0, 0.1663], ["Co", "1c", 0.5, 0.5, 0], ["Co", "2h", 0.5, 0.5, 0.3196], ["Zn", "1b", 0, 0, 0.5]], "relaxed_in": "r²SCAN", "starting_structure": "a calculated one from the Alexandria database"}, "values": {"filled_shells": {"Cr 3d": {"electrons_per_atom": 5.2, "centre_eV": -2.16, "lower_mark_eV": -4.4, "upper_mark_eV": -0.4}, "Co 3d": {"electrons_per_atom": 7.8, "centre_eV": -2.18, "lower_mark_eV": -4.1, "upper_mark_eV": -0.7}, "Zn 3d": {"electrons_per_atom": 10.0, "centre_eV": -7.2, "lower_mark_eV": -7.6, "upper_mark_eV": -6.5}}, "states_at_the_fermi_level_per_eV_per_atom": 0.59, "mean_states_per_eV_per_atom_in_ranges_from_the_fermi_level": {"−1.5 to 0 eV": 1.32, "−0.3 to 0 eV": 0.71, "0 to 0.3 eV": 0.55, "0 to 1.5 eV": 0.76}, "shares_at_the_fermi_level_percent": {"Cr 3d": 53, "Co 3d": 36, "Zn 3d": 1, "the rest": 10}, "states_at_the_fermi_level_per_eV_per_atom_of_its_element": {"Cr 3d": 0.94, "Co 3d": 0.43, "Zn 3d": 0.021}}, "ground_state": {"method": "r²SCAN", "program": "our DFT code", "energy_above_hull_meV_per_atom": 165, "magnetic_order": "ferromagnetic"}, "notes_on_the_results": {"notes": ["Within 1.5 eV of the Fermi level the density of states, per eV and atom and averaged over about 0.1 eV, is highest (1.91) at the lower end of that range. Within 1.5 eV of the Fermi level it is lowest (0.51) at +0.15 eV."]}, "run_times": {"this_property": ["Our DFT code, r²SCAN single point with density of states (6 atoms, 676 k-points, 4,232-point k-mesh for the density of states, spin-polarised): 38 s on 16 vCPUs (AMD EPYC)."]}}